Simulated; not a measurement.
{"formula": "La2WO6", "space_group": "Pmn2_1", "property": "refractive index and optical absorption", "method": {"name": "r²SCAN by independent particles, moved to HSE06's gap, without excitons, local fields, phonons or spin–orbit coupling", "program": "dft", "known_error": "In our tests on 54 crystals with direct gaps over 1.2 eV, it missed the refractive index measured below the gap by 3% on average, while Abbe numbers were about a quarter too high, and absorption near the edge was often only half the measured."}, "notes": ["If p, d or f levels of W form a band edge, spin–orbit coupling mixes them, which can brighten a weak or forbidden transition, though not one that parity forbids, and can shrink the spread between polarisations. r²SCAN misplaces the f levels of La, so the transitions from or to them are unreliable.", "The onsets share the error of HSE06's gap. In our tests on 35 oxides of early transition metals to which it gave over 4 eV, HSE06's gap was always wider than the measured one, mostly an edge of absorption, by 1.0 eV on average.", "The remaining notes are on the crystal's structure and ground state.", "A real form can lie above another if it is made at high pressure or temperature. DFT can also misrank two forms, as r²SCAN puts rutile above anatase, and hcp Co above bcc.", "In a wide-gap oxide of Ti, V, Nb, Ta, Mo or W, the gap in r²SCAN is typically 0 to 15% below the measured edge of absorption, by our tests."], "structure": {"cell": {"a": 16.578, "b": 8.89, "c": 5.529}, "sites": [["La", "2a", 0, 0.0371, 0], ["La", "2a", 0, 0.7106, 0.4158], ["La", "4b", 0.1598, 0.0059, 0.5065], ["La", "4b", 0.1811, 0.3411, 0.0371], ["W", "2a", 0, 0.2492, 0.5205], ["W", "4b", 0.1682, 0.7299, 0.989], ["O", "2a", 0, 0.0077, 0.5414], ["O", "2a", 0, 0.4482, 0.5373], ["O", "4b", 0.0794, 0.2117, 0.2743], ["O", "4b", 0.0837, 0.2139, 0.7565], ["O", "4b", 0.0957, 0.874, 0.17], ["O", "4b", 0.0996, 0.7709, 0.7283], ["O", "4b", 0.1108, 0.5828, 0.1494], ["O", "4b", 0.2296, 0.572, 0.8593], ["O", "4b", 0.2416, 0.798, 0.231], ["O", "4b", 0.2449, 0.8608, 0.7701]], "relaxed_in": "r²SCAN", "starting_structure": "a measured one from the Crystallography Open Database"}, "values": {"refractive_index_at_long_wavelengths": 2.06, "electronic_permittivity": 4.25, "refractive_index_at_589_nm": 2.11, "refractive_index_at_589_nm_by_polarisation": {"along a": 2.12, "along b": 2.11, "along c": 2.11}, "birefringence_at_long_wavelengths": 0.007, "birefringence_at_589_nm": 0.01, "abbe_number": 30, "onset_of_direct_absorption_at_1_per_μm_eV": 4.51, "onset_above_band_gap_eV": 0.15, "onset_of_direct_absorption_at_10_per_μm_eV": 5.13, "direct_absorption_at_589_nm_per_μm": 0, "efficiency_of_an_ideal_solar_cell_0.5_μm_thick_by_direct_absorption_percent": 0.0}, "ground_state": {"method": "r²SCAN", "program": "dft", "energy_above_hull_meV_per_atom": 7, "magnetic_order": "none"}, "notes_on_the_results": {"notes": ["Every transition is moved up by 1.06 eV, which makes the least direct gap 4.37 eV, as in HSE06. That is also its band gap.", "The transition across r²SCAN's least direct gap, at Γ, is forbidden or nearly so: its Kane energy 2|p|²/m is under 0.01 eV. The first transition at that point whose mean Kane energy is 1 eV or more lies 1.20 eV higher.", "Some polarisation reaches 1 per μm at 4.45 eV, and at 4.82 eV all of them do, a spread of 0.37 eV. By axis, it is first reached at 4.76 eV along a, 4.82 eV along b and 4.45 eV along c. In between, the strongest absorption falls back to 0.70 per μm, at 4.70 eV.", "Up to 11 eV, the mean ε₂, smoothed, has a peak of 4.9 at 6.4 eV.", "The remaining notes are on the crystal's structure and ground state.", "The crystal lies 7 meV per atom above another structure of this formula, one from the Materials Project in space group P2_12_12_1."]}, "run_times": {"this_property": ["HSE06 single point with band energies (54 atoms, 8 k-points, bands at 2 k-points): 55 s on 32 vCPUs (AMD EPYC).", "r²SCAN single point with independent-particle optics, 2 runs (54 atoms, 24 k-points): 78 s (1 k-point for the optics, 260 empty bands) and 27 min (343 empty bands) on 16 vCPUs (AMD EPYC).", "Together these used 8.0 vCPU-hours."]}}